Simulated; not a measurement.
{"formula": "La5Ge2Bi", "space_group": "I4/mcm", "property": "electric field gradients and quadrupole couplings", "method": {"name": "r²SCAN", "program": "dft", "known_error": "In our tests on 74 crystals, none a known magnet or with a U, 83 quadrupole couplings lay typically 10% from the measured ones, but small ones can be far off, and in four salts with nearly degenerate d orbitals Fe's Mössbauer splittings were mostly 1.6 to 3 times too large."}, "notes": ["The gradients are for atoms at rest. Vzz is the tensor's principal value of largest size. A coupling is the size of eQVzz/h, for the isotope's tabulated quadrupole moment Q (Stone, IAEA, INDC(NDS)-0833, 2021, and for Bi arXiv:2503.19488). A site's number counts its element's sites in the structure's order. The gradients are calculated with harder PAW data than usual, which can change the gradients at elements other than Bi by about a tenth.", "Spin–orbit coupling is left out, which can move the gradients at and beside Bi. In our tests it moved some heavy elements' by next to nothing, and Bi's in Bi₂Se₃ by over half.", "The gradients are those of the magnetic state, whose order, uneven filling of the orbitals or slight distortion can give a site a gradient or an asymmetry that the structure's symmetry forbids. Where it makes a site's atoms differ, the largest is given. An NQR line leaves out the hyperfine field of that order, which would split it.", "The remaining notes are on the crystal's structure and ground state.", "r²SCAN can give a metal moments that are too large, or that the real one lacks, and can choose the wrong order."], "caution": "Some of these results are doubtful; see the notes after them.", "values": {"sites": {"La1": {"Vzz_1e21_V_per_m2": 18.4, "asymmetry": 0.0, "isotope": "139La", "quadrupole_coupling_size_MHz": 91.6, "highest_NQR_line_MHz": 19.6}, "La2": {"Vzz_1e21_V_per_m2": 2.53, "asymmetry": 0.79, "isotope": "139La", "quadrupole_coupling_size_MHz": 12.6, "highest_NQR_line_MHz": 2.52}, "Ge": {"Vzz_1e21_V_per_m2": -4.87, "asymmetry": 0.51, "isotope": "73Ge", "quadrupole_coupling_size_MHz": 23.1, "highest_NQR_line_MHz": 3.76}, "Bi": {"Vzz_1e21_V_per_m2": 1.33, "asymmetry": 0.0, "Vzz_axis": "along c (towards a neighbouring La)", "isotope": "209Bi", "quadrupole_coupling_size_MHz": 13.6, "highest_NQR_line_MHz": 2.27}}}, "structure": {"cell": {"a": 8.388, "c": 14.485}, "sites": [["La", "4c", 0, 0, 0], ["La", "16l", 0.1545, 0.6545, 0.1393], ["Ge", "8h", 0.3491, 0.8491, 0], ["Bi", "4a", 0, 0, 0.25]], "relaxed_in": "r²SCAN", "starting_structure": "a calculated one from the Alexandria database"}, "ground_state": {"method": "r²SCAN", "program": "dft", "energy_above_hull_meV_per_atom": 17, "magnetic_order": "ferromagnetic"}, "notes_on_the_results": {"notes": ["By Löwdin's projections, Bi's p orbital along the axis of Vzz holds 1.26 electrons, and the two across it 1.28 each on average. These counts move charge from anions to cations, so they compare only between sites with like neighbours, and to about 0.03 electron. In our tests an imbalance of under 0.2 electron followed the gradient poorly.", "At La1, La2 and Ge, a coarser mesh of k-points may change the gradient by up to a quarter, or by 0.04 × 10²¹ V/m² where it is small."]}, "run_times": {"this_property": ["r²SCAN single point with electric field gradients, 2 runs (16 atoms, spin-polarised, 800 eV cutoff): 2.0 min (200 k-points) and 4.2 min (432 k-points) on 16 vCPUs (AMD EPYC).", "r²SCAN single point (16 atoms, 200 k-points, spin-polarised): 63 s on 16 vCPUs (AMD EPYC).", "Together these used 1.9 vCPU-hours."]}}